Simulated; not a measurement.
{"formula": "FrFeSe2", "space_group": "C2/c", "property": "magnetocrystalline anisotropy and orbital moments", "method": {"name": "r²SCAN with spin–orbit coupling, in the projected form, by second variation", "program": "dft", "known_error": "On insulators with first-row d³ or high-spin d⁵ ions in our tests, it missed the measured anisotropy by up to 0.35 meV per magnetic atom. On eight of those in the DFT code, second variation missed by up to 0.13 meV, which was half of that crystal's measured value, and gave the wrong sign for one with a tiny anisotropy. r²SCAN has no unique form for spins that can tilt. On 60 random magnets with small cells, in the DFT code but with older PAW data and coarser k-meshes, the spin–orbit part in its multicollinear form, which we trust less, differed from the projected form's by a median of 21%, and had the other sign for 6. In the projected form, second variation came within 10% of self-consistent runs for 56 of the 58 of those that had both."}, "notes": ["The anisotropy is for 0 K, and includes the dipolar energy. We haven't tested the orbital moments against measurements.", "The remaining notes are on the crystal's structure and ground state.", "Nearly all the compounds of Fr from which the hull is built are copies of like elements' compounds, so a missing competing phase is likelier than usual.", "Without a U, the gap in r²SCAN+rVV10 of a compound with moments on an open d shell can be several times too narrow.", "r²SCAN+rVV10 can choose the wrong magnetic order, or give one to a crystal that really has none."], "caution": "Some of these results are doubtful; see the notes after them.", "structure": {"cell": {"a": 7.778, "b": 12.704, "c": 5.764, "beta": 111.57}, "sites": [["Fr", "4e", 0, 0.144, 0.25], ["Fe", "4e", 0, 0.5011, 0.25], ["Se", "8f", 0.1833, 0.3959, 0.0924]], "relaxed_in": "r²SCAN+rVV10", "starting_structure": "a guess, made by putting other elements into another crystal's structure, with its cell estimated from like compounds, by learned potentials and a fit to DFT's volumes"}, "values": {"anisotropy_constant_MJ_per_m3": 0.028, "anisotropy_energy_meV_per_magnetic_atom": 0.023, "easy_axis": "b", "hard_axis": "[−0.34 0 1]", "direction_is_clear_of_the_known_error": false, "orbital_moments_μB": {"spins along b": {"Fe": 0.067}, "spins along [1 0 0.96]": {"Fe": 0.071}}}, "ground_state": {"method": "r²SCAN+rVV10", "program": "dft", "energy_above_hull_meV_per_atom": 0, "magnetic_order": "antiferromagnetic"}, "notes_on_the_results": {"notes": ["In the calculated order, spins are opposed in all of the Fe–Fe pairs at 2.88 Å. The real crystal's pattern can be another.", "Spin–orbit coupling is added to the collinear state by second variation. In r²SCAN the spin moments within atomic spheres are Fe ±3.37 μB. Without spin–orbit coupling, and on a rough k-mesh, the gap is about 1.2 eV.", "The easiest direction comes out as b. Spins along [1 0 0.96] cost 0.0230 meV per magnetic atom more, and along [−0.34 0 1], the hardest, 0.2694. The barrier between the first two is K = 0.0279 MJ/m³, to within about 0.0383 from the k-points and their smearing. K is too near its error, so which direction is easier isn't settled.", "In meV per magnetic atom, the energy along [1 0 0.96] less that along b is made of +0.0143 from spin–orbit coupling in second variation and +0.0088 from the dipolar fields between the atoms (without a sample's shape). Half the change in each element's spin–orbit energy is Fr +0.0064, Fe −0.0919, Se +0.0945. That splits what two elements cause together equally between them, and would add up to the first part if second order were exact.", "Orbital moments are means over a site's atoms, projected on orthogonalised (Löwdin) atomic orbitals, in second variation, and positive where parallel to the atom's spin.", "The elements' parts nearly cancel, so second variation may be far off a self-consistent result.", "The dipolar part is summed over the spin density of the run without spin–orbit coupling. It leaves out each atom's field on itself, taking an atom to be all the points that lie nearest to it. With touching spheres as the atoms, it would be +0.0090 meV per magnetic atom, in place of +0.0088.", "In its projected form, r²SCAN sees the spin density only along the direction that is being tested, so a tilt of the spins away from that direction has no exchange field.", "The finest k-mesh has 288 points, with a smearing of 0.05 eV. The directions are compared by their free energies at that smearing. The PAW data and the cutoff, of 561 eV, are the defaults of the DFT code."]}, "run_times": {"this_property": ["r²SCAN single point (8 atoms, 36 k-points, spin-polarised): 36 s on 4 vCPUs (Intel Xeon).", "NumPy and SciPy, dipolar sum over the spin density: 12 s on 4 vCPUs (Intel Xeon).", "r²SCAN single point with force-theorem magnetic anisotropy, continued from the converged state (8 atoms, 36 k-points, 288-point k-mesh for the non-self-consistent bands, spin-polarised): 5.2 min on 4 vCPUs (Intel Xeon).", "Together these used 24 vCPU-minutes."]}}